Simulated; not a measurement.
{"formula": "Zr2AgAl3", "space_group": "R-3m", "property": "relaxed structure and formation energy", "method": {"name": "r²SCAN", "program": "dft", "known_error": "On alloys and other crystals with few anions or none in our tests, it missed measured formation enthalpies by 0.05 eV per atom and volumes by 1.5% on average. Its competing phases and elements may have used one too. Put on one zero, their energies agreed within 0.13 meV per atom in nine of ten, but about one magnetic run in fifty ended in another state."}, "notes": ["A learned potential took the relaxation's first steps, and DFT finished it. No distortion of lower symmetry was looked for, except any that an order of spins or orbitals brings, so the crystal may be unstable against one.", "The hull is built from a list of measured and predicted phases of these elements, in the same method. Most of those were relaxed by a learned potential and then loosely by DFT, which in a few left the potential's cell as it was.", "In our tests the cohesive energies of 22 transition metals missed by 0.4 eV per atom on average, and a compound carries its elements' errors in proportion.", "The states at the Fermi level are averaged over about 0.1 eV.", "The formation energy is relative to ω-Zr (lower in r²SCAN than its usual form), fcc Ag and fcc Al.", "r²SCAN can give a metal moments that are too large, or that the real one lacks, and can choose the wrong order."], "structure": {"cell": {"a": 5.387, "c": 12.812}, "sites": [["Zr", "6c", 0, 0, 0.378], ["Ag", "3a", 0, 0, 0], ["Al", "9d", 0.5, 0, 0.5]], "relaxed_in": "r²SCAN", "before_relaxation": {"source": "a calculated one, made by putting other elements into a structure from the Materials Project or the Crystallography Open Database and relaxing it with the learned potential PET-OMat", "space_group": "R-3m", "cell": {"a": 5.391, "c": 12.863}, "sites": [["Zr", "6c", 0, 0, 0.3776], ["Ag", "3a", 0, 0, 0], ["Al", "9d", 0.5, 0, 0.5]]}}, "values": {"formation_energy_eV_per_atom": -0.503, "energy_above_hull_meV_per_atom": 7, "cohesive_energy_eV_per_atom": 4.67, "band_gap_eV": 0.0, "states_at_fermi_level_per_eV_per_atom": 0.5, "unenhanced_sommerfeld_coefficient_mJ_per_K2_per_mol_of_atoms": 1.18, "density_g_per_cm3": 5.74, "volume_Å3_per_atom": 17.89, "magnetic_order": "ferromagnetic", "kind_of_order_is_decided_in_this_method": true, "net_moment_μB_per_formula_unit": 1.52, "dimensions_of_bonding": 3, "is_polar": false, "nearest_neighbours_Å": {"Ag–Al": 2.64, "Zr–Al": 3.11}, "neighbours": {"Zr": "9 Al (6 at 3.11 and 3 at 3.12 Å), 4 Zr (1 at 3.13 and 3 at 3.31 Å) and 3 Ag at 3.16 Å", "Ag": "6 Al at 2.64 Å and 6 Zr at 3.16 Å [icosahedron]", "Al": "2 Ag at 2.64 Å, 4 Al at 2.69 Å and 6 Zr (4 at 3.11 and 2 at 3.12 Å) [icosahedron]"}, "lowest_mixture_of_other_formulas": [{"formula": "Zr6Al7", "space_group": "R-3m", "share_of_atoms": 0.433, "formation_energy_eV_per_atom": -0.558, "structure_is_by_analogy": true}, {"formula": "ZrAl2", "space_group": "P6_3/mmc", "share_of_atoms": 0.4, "formation_energy_eV_per_atom": -0.607, "structure_is_from": "the Materials Project"}, {"formula": "Ag", "share_of_atoms": 0.167}], "energy_above_that_mixture_meV_per_atom": -19}, "notes_on_the_results": {"notes": ["The crystal lies 7 meV per atom above another structure of this formula, one from our own calculations in space group P6_3/mmc. That structure has a formation energy of −0.510 eV per atom and 17.8 Å³ per atom, and is listed with 12 atoms in its primitive cell. On its own mesh of k-points, that structure's gap is zero in r²SCAN.", "The relaxed crystal is itself among the listed phases, one from Alexandria."]}, "run_times": {"relaxation_and_ground_state": ["The learned potential PET-MAD, first guess at the structure, which DFT may not use (6 atoms): 9 s on 4 vCPUs (AMD EPYC).", "r²SCAN single point, 8 runs: from 5 s (6 atoms, 108 k-points, spin-polarised) to 2.3 min (24 atoms, 256 k-points, spin-polarised) on 4 vCPUs, summing to 4.5 min.", "r²SCAN single point, 3 runs (12 atoms, spin-polarised): from 9 s (256 k-points, light settings) to 27 s (512 k-points) on 16 vCPUs (AMD EPYC), summing to 50 s.", "r²SCAN relaxation (6 atoms, 7×7×7 k-mesh, spin-polarised, 4 steps): 10 s on 4 vCPUs (AMD EPYC 9R45).", "r²SCAN relaxation (12 atoms, 192 k-points, spin-polarised, 5 steps): 23 s on 16 vCPUs (AMD EPYC).", "r²SCAN relaxation (24 atoms, 96 k-points, spin-polarised, 4 steps): 4 s on one H100 GPU.", "r²SCAN single point, 3 runs (spin-polarised, light settings): from 30 s to 59 s (both of those: 12 atoms, 242 k-points) on 4 vCPUs (AMD EPYC), summing to 2.1 min.", "r²SCAN single point, 3 runs (spin-polarised, light settings): from 22 s (12 atoms, 256 k-points) to 50 s (24 atoms, 121 k-points) on 16 vCPUs (AMD EPYC), summing to 98 s.", "r²SCAN single point with band energies (6 atoms, 1,024 k-points, bands at 209 k-points, spin-polarised): 47 s on 4 vCPUs (Intel Xeon Platinum 8259CL).", "Together these used 76 vCPU-minutes and 4 s of an H100."]}}